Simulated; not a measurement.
{"fragment": "Al(N(CH3)3)", "formula": "AlC3H9N", "face": "θ-CuAl₂(101)", "about": "Part of a network of reactions for the thermal atomic layer deposition of CuAl2 on itself. The slab was cut from the crystal at rev-vdW-DF2's lattice (a = 6.044, c = 4.870 Å), and is 6.3 Å thick, with its lowest 42% of atoms held and Al and Cu outermost. In rev-vdW-DF2 its surface energy is 20% above that of the lowest face that was tried, (001), at chemical potentials midway between those of the film's equilibria with its two neighbouring solids. In rev-vdW-DF2's tests of this slab with Cl, CO and an adatom, a finer k-mesh than the energies' moved an energy of adsorption by up to 0.03 eV (2.5%), a wider cell (where the site was the same) by 0.01 eV (1.1%), and more held layers by 0.11 eV (10.4%), where the percentages are of those energies' mean size. By rev-vdW-DF2's static energies this ending would take up more Al even at the film's Al-poor limit, so a lone fragment here binds to a face that would probably be partly covered. The film is taken to be this form of the crystal, though it may grow in another, or be amorphous.", "method": "Plane-wave PAW DFT. rev-vdW-DF2 made the structures and vibrations, from starts that learned potentials proposed, and r²SCAN+rVV10, optB88-vdW and RPBE are single points on those structures. optB88-vdW is close kin to rev-vdW-DF2, so their agreement shows little, and RPBE has no dispersion, so it binds large fragments too weakly. A star marks what is adsorbed. Each fragment is alone in its cell on a clean face, where a film that grows is crowded and rough. Energies are electronic, with no zero-point energy unless they say so. The slab is Al48Cu24, with its lowest 30 atoms held, in a cell of 1.41 nm² by 25 Å, with a dipole correction. Its k-mesh is 2×2 shifted for structures and 3×3 shifted for energies, which are extrapolated from a Gaussian smearing of 0.2 eV. Each energy had a search for lower electronic states. rev-vdW-DF2's also tested for a magnet, and the other methods have spin only where it found one. Free molecules and solids were relaxed in rev-vdW-DF2 too, in cells and meshes of their own, and each method has one cutoff for them and the slab. Atoms count as bonded within 1.22 times the sum of their covalent radii plus 0.1 Å, and hollows of different stacking aren't told apart. Wavenumbers are with the slab held still, so by the reduced mass the stretch of a bond to one of its atoms is too low, by up to about half where that atom is much the lighter.", "search": "The learned potential PET-MAD relaxed 112 starts, which were made by docking it at random sites. It then tried 96 changes to the lowest. Another learned potential relaxed 144 more starts. DFT relaxed 4 of the proposed structures.", "known_errors": ["Against 9 binding energies of H, O and small molecules on Ru, Rh and Ir, derived from measurements, the mean absolute error was 0.33 eV (29% of the mean size) in rev-vdW-DF2, 0.49 (43%) in r²SCAN+rVV10, 0.33 (29%) in optB88-vdW and 0.29 (25%) in RPBE. In rev-vdW-DF2, all of them were too strong. RPBE's error is mostly that of NH₃ and two alkanes, which it binds too weakly or not at all. In rev-vdW-DF2, 7 differences between them of over 0.2 eV (0.61 on average) were 25% off, and 100% had the right sign. So rev-vdW-DF2 missed our pass mark (0.2 eV and 25%, with differences under 50% off and 85% right in sign). Trends between faces are barely tested. No measured case had a halogen, a precursor or a large ligand, or was on Mo or a compound.", "In all 26 whole reactions that were checked against tabulated enthalpies (of metal halides, carbonyls and RuO₄), all four methods put the way from the gaseous precursor to the film too far uphill, by a mean 1.6 to 1.9 eV a molecule (47% to 57% of the mean size). Their spread doesn't show this error, and how it's shared among the steps is unknown.", "A random 75 early fragments were searched again, about three times as hard and from another seed. In rev-vdW-DF2 that found a state over 0.1 eV lower (3% of a mean formation energy) in 6 of them, by at most 0.8 eV. The larger ones among them had had about 50 to 65 starts on PET-MAD, where later ones have 112."], "formation_energy_eV": {"reaction": "Al(solid) + 3 CH4(g) + NH3(g) → Al(N(CH3)3)* + 3 H2(g)", "rev-vdW-DF2": 1.49, "r²SCAN+rVV10": 1.59, "optB88-vdW": 1.44, "RPBE": 2.68, "range": "1.24 eV, 69% of their mean size (0.15 eV without RPBE)", "signs": "agree"}, "in_rev-vdW-DF2": {"bonded": "Al to 5 Al and 1 Cu", "bonds_to_the_slab_Å": {"Al1–Cu(s)": [2.5], "Al1–Al(s)": [2.7, 2.74, 2.83, 2.89, 2.91]}, "own_bonds_Å": {"Al1–N6": 2.11, "C2–N6": 1.48, "N6–C7": 1.48, "N6–C11": 1.49}, "bader_charge_e": 0.59, "bader_charges_e": {"Al1": 0.65, "C2": 0.28, "N6": -1.14, "C7": 0.28, "C11": 0.28}, "work_function_eV": {"clean": 4.6, "with_it": 3.37}, "d_band_centre_of_the_bonded_atoms_when_clean_eV": -3.3, "largest_move_of_a_slab_atom_Å": 0.14, "wavenumbers_cm-1": "30 39 58 111 137 177 225 243 259 287 294 308 407 411 475 789 981 982 1034 1076 1078 1208 1227 1228 1388 1389 1422 1426 1429 1430 1449 1452 1458 2919 2919 2925 3004 3004 3007 3031 3032 3035", "structure_Å": "Al1 0.00 0.00 0.82; C2 1.12 0.77 3.46; H3 1.14 0.71 4.57; H4 2.08 0.41 3.05; H5 0.99 1.82 3.16; N6 0.01 -0.05 2.93; C7 -1.29 0.47 3.42; H8 -1.32 0.43 4.52; H9 -2.10 -0.13 3.01; H10 -1.41 1.51 3.09; C11 0.19 -1.46 3.35; H12 0.18 -1.53 4.45; H13 -0.62 -2.07 2.93; H14 1.15 -1.84 2.97; Al(s) 0.27 0.31 -1.98; Al(s) -1.73 1.79 -0.66; Al(s) 1.29 -2.11 -0.71; Cu(s) 2.26 0.21 -0.22; Al(s) 0.99 2.41 -0.05; Al(s) -2.05 -1.51 -0.05"}, "run_times": ["a search for a fragment's poses with the learned potential PET-MAD (86 atoms): 600 s on 16 vCPUs (Intel Xeon).", "relaxations with a learned potential, and not DFT (86 atoms): 30 s on one shared H100.", "rev-vdW-DF2 relaxation of a slab, 5 runs (72 to 86 atoms): 53 to 523 s each on 16 vCPUs (AMD EPYC, Intel Xeon).", "rev-vdW-DF2 single point on a slab, with a search for lower electronic states, 3 runs (72 to 86 atoms): 18 to 499 s each on 16 vCPUs (AMD EPYC, Intel Xeon).", "r²SCAN+rVV10 single point on a slab, with a search for lower electronic states, 2 runs (72 to 86 atoms): 300 to 322 s each on 16 vCPUs (Intel Xeon).", "optB88-vdW single point on a slab, with a search for lower electronic states, 2 runs (72 to 86 atoms): 32 to 70 s each on 16 vCPUs (AMD EPYC, Intel Xeon).", "RPBE single point on a slab, with a search for lower electronic states, 2 runs (72 to 86 atoms): 27 s each on 16 vCPUs (AMD EPYC).", "rev-vdW-DF2 force constants of an adsorbate by finite differences in the DFT code, 3 runs (86 atoms): 387 to 888 s each on 16 vCPUs (AMD EPYC, Intel Xeon)."]}